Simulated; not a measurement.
{"formula": "Cu2Zn6Al", "space_group": "C2/m", "property": "orbital make-up of the electronic states", "method": {"name": "r²SCAN, with Löwdin's projections of the states", "program": "our DFT code", "known_error": "In our tests on 61 crystals, our DFT code and VASP agreed within 0.05 eV on a centre and 1 point on a share nine times in ten, but another choice of orbitals often changes a share by 10 to 60% of itself, and typically moves a centre by 0.1 eV, or by 0.3 for an early metal's d and 0.7 for a metal's p."}, "notes": ["Our DFT code projects the states on free atoms' orbitals, made orthogonal by Löwdin's method, and our own script averages over energy, so counts and shares are approximate.", "A shell's centre is the mean energy of the middle 80% of its filled states, over all its element's atoms, and its marks are the means around their 10% and 90% points. Its count includes its share of the bonds, so a formally empty shell has one too.", "In our tests against measurement (in arXiv:1505.05245 and arXiv:2007.11150), r²SCAN put the d states of Zn and Cd 1.6 to 3.2 eV too high.", "Energies are from the Fermi level, and states are counted down to −12 eV, or −17 for Zn 3d and Al 3p. A shell may have gaps between its marks, so its centre is a mean and needn't be a level. Weight in a distant band can pull a mark far out, and the centre too.", "Densities of states are of both spins, and are converged to about 5%, except beside narrow peaks and in dips. Those at the Fermi level are averaged over about 0.1 eV, so beside a steep edge they take in its tail."], "caution": "Some of these results are doubtful; see the notes after them.", "values": {"filled_shells": {"Cu 3d": {"electrons_per_atom": 9.8, "centre_eV": -3.84, "lower_mark_eV": -4.9, "upper_mark_eV": -2.9}, "Zn 3d": {"electrons_per_atom": 10.0, "centre_eV": -7.95, "lower_mark_eV": -8.6, "upper_mark_eV": -7.3}, "Al 3p": {"electrons_per_atom": 2.8, "centre_eV": -4.08, "lower_mark_eV": -8.2, "upper_mark_eV": -0.8}}, "states_at_the_fermi_level_per_eV_per_atom": 0.23, "mean_states_per_eV_per_atom_in_ranges_from_the_fermi_level": {"−1.5 to 0 eV": 0.26, "−0.3 to 0 eV": 0.24, "0 to 0.3 eV": 0.22, "0 to 1.5 eV": 0.24}, "shares_at_the_fermi_level_percent": {"Al 3p": 15, "Cu 3d": 6, "Zn 3d": 2, "the rest": 77}, "states_at_the_fermi_level_per_eV_per_atom_of_its_element": {"Cu 3d": 0.063, "Zn 3d": 0.006, "Al 3p": 0.31}}, "structure": {"cell": {"a": 11.552, "b": 2.639, "c": 9.005, "beta": 114.01}, "sites": [["Cu", "4i", 0.3661, 0, 0.756], ["Zn", "4i", 0.0215, 0, 0.6745], ["Zn", "4i", 0.2744, 0, 0.1309], ["Zn", "4i", 0.3288, 0, 0.4474], ["Al", "2a", 0, 0, 0]], "relaxed_in": "r²SCAN", "starting_structure": "a calculated one from the Alexandria database"}, "ground_state": {"method": "r²SCAN", "program": "our DFT code", "energy_above_hull_meV_per_atom": 53, "magnetic_order": "none"}, "notes_on_the_results": {"notes": ["Within 1.5 eV of the Fermi level the density of states, per eV and atom and averaged over about 0.1 eV, is highest (0.32) at the lower end of that range. Within 1.5 eV of the Fermi level it is lowest (0.21) at +0.30 eV.", "The rest of the states lies in shells that aren't named, such as most elements' outer s, or in no orbital, as between the atoms. At the Fermi level it is so large that the named shells are a poor description. Most metals' empty p shells aren't projected on, so their neighbours' counts and shares take in part of that weight."]}, "run_times": {"this_property": ["Our DFT code, r²SCAN single point with density of states (9 atoms, 14×14×14 k-mesh, 26×26×26 k-mesh for the density of states): 4.5 min on 16 vCPUs (AMD EPYC)."]}}